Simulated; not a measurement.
{"formula": "YIn2GaS6", "space_group": "C2/c", "property": "band gap under pressure", "method": {"name": "r²SCAN+rVV10, from cells of slightly less and more volume with the shape and atoms relaxed, at 0 K", "program": "dft", "known_error": "In our tests of r²SCAN on nine mostly stiff crystals without moments, the gap's dE/d ln V was on average 1.0 eV from the measured one and its dE/dP 7 meV per GPa, though a soft crystal's error per GPa can be many times that."}, "notes": ["The remaining notes are on the crystal's structure and ground state.", "The gap in r²SCAN+rVV10 is typically 20 to 30% too narrow, by our tests."], "values": {"gap_slope_with_pressure_meV_per_GPa": -67.7, "gap_slope_with_log_volume_eV": 2.71, "least_direct_gap_slope_with_log_volume_eV": -1.76, "hydrostatic_bulk_modulus_GPa": 40.0}, "structure": {"cell": {"a": 11.897, "b": 13.115, "c": 6.724, "beta": 111.69}, "sites": [["Y", "4e", 0, 0.0978, 0.25], ["In", "8f", 0.122, 0.4132, 0.1569], ["Ga", "4e", 0, 0.826, 0.25], ["S", "8f", 0.1183, 0.4102, 0.5272], ["S", "8f", 0.1243, 0.2282, 0.0777], ["S", "8f", 0.1309, 0.0645, 0.6717]], "relaxed_in": "r²SCAN+rVV10", "starting_structure": "a calculated one from the Alexandria database"}, "ground_state": {"method": "r²SCAN+rVV10", "program": "dft", "energy_above_hull_meV_per_atom": 91, "band_gap_eV": 2.11, "magnetic_order": "none"}, "notes_on_the_results": {"notes": ["With 2% less and more volume (steps of 0.02 in ln V), and the shape and atoms relaxed, the pressure changes by +0.83 and −0.77 GPa, which is a bulk modulus of 40.0 GPa. Each 1% of volume changes a by 0.31%, b by 0.32% and c by 0.39%, and the angles too.", "The r²SCAN+rVV10 gap changes by −54 meV when squeezed and by +55 meV when stretched, so dE/d ln V is 2.71 eV and dE/dP is −67.7 meV per GPa.", "The least direct gap changes by +34 meV when squeezed and by −36 meV when stretched, so its dE/d ln V is −1.76 eV and its dE/dP is 44.1 meV per GPa."]}, "run_times": {"this_property": ["r²SCAN+rVV10 relaxation in a fixed cell, 9 runs (20 atoms, 90 k-points): from 22 s (3 steps) to 41 s (7 steps) on 16 vCPUs (AMD EPYC), summing to 4.3 min.", "r²SCAN+rVV10 single point with band energies, 3 runs (20 atoms, 24 k-points): from 12 s to 14 s (both of those: bands at 51 k-points) on 16 vCPUs (AMD EPYC), summing to 38 s.", "Together these used 79 vCPU-minutes."]}}